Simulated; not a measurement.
{"title": "H₂O₂ breaking the Ge–Si dimer bond of (*Ge)₂(*SiH)GeH, on Si₀.₅Ge₀.₅(100)-(2×1), with one H on each dimer atom", "sort": "cleavage of a dimer bond", "process": "chemical etching, by neutral molecules or atoms in a vacuum, with no ions, light or solvent", "equation": "(*Ge)₂(*SiH)GeH + H₂O₂(g) → (*Ge)₂GeH(OH) + *SiH(OH)", "notation": "A star marks an atom that is bound to the rest of the solid, a dot a dangling bond, and (g) one molecule or atom in the gas.", "surface": "Si₀.₅Ge₀.₅(100)-(2×1), with one H on each dimer atom.", "molecules": ["H₂O₂, hydrogen peroxide"], "series": [{"series": "A molecule breaks one of a surface atom's bonds (the proton's relay: none; the surface: Si₀.₅Ge₀.₅(100)-(2×1), with one H on each dimer atom; the site: 1; the bond: to *SiH (a dimer bond); the atom's end groups: H; the atom's bonds to the solid: 3)", "what_changes": "the etchant", "here": "H₂O₂"}, {"series": "A molecule breaks one of a surface atom's bonds (the etchant: H₂O₂; the proton's relay: none; the surface: Si₀.₅Ge₀.₅(100)-(2×1), with one H on each dimer atom; the site: 1; the atom's end groups: H; the atom's bonds to the solid: 3; the kind of bond: one to the solid)", "what_changes": "the bond", "here": "to *SiH (a dimer bond)"}, {"series": "A molecule breaks one of a surface atom's bonds (the etchant: H₂O₂; the proton's relay: none; the atom's end groups: H; the atom's bonds to the solid: 3; the kind of bond: one to the solid)", "what_changes": "the surface and its site, and where an atom has unlike bonds the one that breaks", "here": "Si₀.₅Ge₀.₅(100)-(2×1), with one H on each dimer atom; site 1; (*Ge)₂(*SiH)GeH; bond to *SiH (a dimer bond)"}], "method": {"slab": "The slab was cut from the bulk crystal, with 7 atomic layers and an H-capped back. The lowest 2 layers and their H are held. For this record DFT relaxed all but the 32 held atoms of the slab's 80 (Ge₂₈Si₂₈H₂₄), in a periodic cell of 11.07 by 11.07 Å at 90° (1.22 nm²) that is 25 Å high.", "dft": "Plane-wave PAW DFT, with a cutoff of 540 eV (around which the plane waves fade out), a 2×2 mesh of k-points shifted from Γ by 0.5 and 0.5 of a step, Gaussian smearing of 0.01 eV and a dipole correction. Each gas is one molecule in a box, at the same cutoff. Structures were converged on r²SCAN+rVV10's own forces, to 0.03 eV/Å unless a doubt says otherwise, by our optimiser, in which a learned potential only chooses the next point. Each energy is then a single point with a search for lower electronic states, magnetic ones included. The values in HSE06-D3(BJ), rev-vdW-DF2, RPBE and ωB97M-V are such single points on r²SCAN+rVV10's structures, and not those methods' own minima or saddles. RPBE has no dispersion term, so can put a state that dispersion binds, as it does a large adsorbed molecule, far too high.", "search": "Paths were searched with the potential PET-MAD (PET-MAD-S 1.6, learned from r²SCAN without spin), with D3(BJ) added. From 1 choice of reacting atoms it relaxed 80 poses with the bonds half made, tried to climb from 16 of them to saddles, and drove the bonds from 26 other starts, and found 0 paths. A path, or another reaction altogether, may exist. Beside those counts, a second search from 40 new starts, with another learned potential, offered DFT no further path. Paths that begin after some other reaction were refused. That was so for 4 of the first search's tries, so another reaction may come first. Products with no other broken bond were also sought from every side of the bond. In a further try DFT led the etchant to the bond along 2 open lines, which PET-MAD had helped to choose. On a line, one of the etchant's atoms was held near points 0.2 Å apart while the rest relaxed roughly, and was then let go. Saddles were sought freely from the humps of any line that ended as asked. Of 2 starts, none gave the step's new bonds with no other change, and 2 took the etchant to another atom or bond.", "zero_point_terms": "They are harmonic, from the vibrations of 12 atoms at and around the reacting bonds, with all the others held.", "warnings": "The optimiser's points go through the program's interface for dynamics, which can warn of a trajectory's energy whenever the search jumps to an unrelated structure. A real change of electronic state at a given structure shows against its single point, and is then listed as a doubt."}, "known_errors": ["Where 17 saddles from the same search were set against experiments, mostly for small molecules on silicon and metals, r²SCAN+rVV10's energy from the gas was off by 0.38 eV on average (70% of their mean size), and too low in 16. Against seven measured activation energies of eliminations from silanes, halodisilanes and germanes in the gas, r²SCAN+rVV10 with zero-point terms was off by 0.18 eV on average (8%), and missed our mark on the changes between like reactions (0.28 eV off, or about 100% of their mean size). On those molecules ωB97M-V (7%) and CCSD(T) (5%) met our marks. The highest step of one atom's removal didn't predict the measured activation energies of eight whole etches of Si and SiO₂, and missed our mark. Three of those, all by halogens or their atoms, had a stage for which no path to a stable product was found, and the other five were off by 0.8 eV on average (about 80%).", "In a random 44 steps with a whole barrier, a harder search from another seed moved that by a mean 0.04 eV (3%), and lowered no highest saddle by over 0.05 eV, but in two it found only a barrier 0.3 or 0.5 eV (5 or 48%) higher. Of eight with a partial or stray path, it lowered one by 1.05 eV (75% of those barriers' mean). Of 11 with no barrier, it gave a saddle in one. ", "Energies are electronic ones, extrapolated to no smearing, with no zero-point, thermal or entropy terms and no spin–orbit coupling. They hold for this slab and coverage, and the slab's size wasn't varied for this case."], "doubts": ["In this step both of the molecule's halves form new bonds. A step in which one atom is taken and the rest escapes as a radical wasn't searched, and may be easier.", "The alloy is one random arrangement, with each layer half Ge and every dimer Si–Ge, whereas Ge gathers at a real face."], "reacting_bonds": {"mechanism_searched": "The reacting Ge atom gains OH, and the Si atom from which it parts gains OH.", "where_the_product's_search_began": "directly", "bonds_to_form": ["Ge52–O81", "Si49–O82"], "bonds_to_break": ["O81–O82", "Ge52–Si49"]}, "outcome": "No path for this step was found, so the barrier is unknown. The search ended thus: “The search with the potential found no path.” The product is the lowest that a separate search with the potential found, relaxed by DFT. But a freer search for the etchant's first reaction there, which has a record of its own, did find a path on which this bond parts.", "values": [{"quantity": "barrier", "definition": "No path was found.", "eV": null}, {"quantity": "reaction energy", "definition": "The energy of the surface after the step less that of the reactants apart. It's negative where the step releases energy.", "eV": {"r²SCAN+rVV10": -4.71, "HSE06-D3(BJ)": -4.58, "rev-vdW-DF2": -4.44, "RPBE": -3.85, "ωB97M-V": -4.73}, "agreement": "The slab's 4 methods with dispersion agree on the sign, and span 0.29 eV, or 6% of r²SCAN+rVV10's value. RPBE, without dispersion, has the same sign as r²SCAN+rVV10.", "zero_point_term_to_add_eV": {"r²SCAN+rVV10": 0.06}}], "states": {"about": "All of these are r²SCAN+rVV10's, unless a key names another method. An atom's number is its place in the cell, and a bonded neighbour is any atom within about 1.3 times the sum of the covalent radii, which at a saddle can be a mere contact. Energies count from the surface before the step, with any arriving gas far away. Stiff vibrations are the harmonic ones above 1300 cm⁻¹, of the atoms around the reacting bonds alone. Bader's charges are left out where their basins were doubtful, and on a slab with covalent bonds between like atoms, where their signs can mislead. Löwdin's are on another scale, and are too positive by the electrons that their orbitals miss, as their mean shows. A slab's gap and edges are those of the whole thin slab at its k-points, surface states and underside included, so they aren't the material's own. Those points omit Γ, so they can overstate even the slab's gap, and serve only to compare states. Where a molecule has no bound empty level, its LUMO is a state of its box. The dipole is the whole cell's, and is positive where its positive end is on top.", "in_order": [{"state": "the surface before the step", "is": "a minimum", "lengths_Å": {"Ge52–Si49": 2.45}, "stiff_vibrations_per_cm": [2055, 2160], "bonded_neighbours_Å": {"Si49": "H73 1.49, Si42 2.36, Ge41 2.40, Ge52 2.45", "Ge52": "H76 1.54, Ge44 2.44, Ge45 2.45, Si49 2.45"}, "loewdin_charges_e": {"Si49": 0.2, "Ge52": 0.08, "mean of all atoms": 0.03}, "gap_eV": {"r²SCAN+rVV10": 1.68, "HSE06-D3(BJ)": 2.07}, "band_edges_from_the_vacuum_eV": {"r²SCAN+rVV10": {"highest_filled": -5.06, "lowest_empty": -3.38}, "HSE06-D3(BJ)": {"highest_filled": -5.27, "lowest_empty": -3.2}}, "dipole_e_Å": 0.01}, {"state": "the arriving gas", "is": "a molecule of H₂O₂", "lengths_Å": {"O81–O82": 1.45}, "stiff_vibrations_per_cm": [1335, 1441, 3755, 3759], "bonded_neighbours_Å": {"O81": "H83 0.97, O82 1.45", "O82": "H84 0.97, O81 1.45"}, "loewdin_charges_e": {"O81": -0.36, "O82": -0.36, "mean of all atoms": 0.04}, "homo_lumo_gap_eV": {"r²SCAN+rVV10": 5.96, "HSE06-D3(BJ)": 7.36}}, {"state": "the surface after the step", "is": "a minimum", "energy_eV": -4.71, "lengths_Å": {"Ge52–O81": 1.83, "Si49–O82": 1.63, "O81–O82": 2.63, "Ge52–Si49": 4.43}, "stiff_vibrations_per_cm": [2034, 2162, 3255, 3821], "bonded_neighbours_Å": {"Si49": "H73 1.49, O82 1.63, Si42 2.37, Ge41 2.41", "Ge52": "H76 1.54, O81 1.83, Ge45 2.43, Ge44 2.43", "O81": "H83 0.96, Ge52 1.83", "O82": "H84 0.99, Si49 1.63"}, "loewdin_charges_e": {"Si49": 0.79, "Ge52": 0.56, "O81": -0.71, "O82": -0.75, "mean of all atoms": 0.03}, "gap_eV": {"r²SCAN+rVV10": 1.7, "HSE06-D3(BJ)": 2.1}, "band_edges_from_the_vacuum_eV": {"r²SCAN+rVV10": {"highest_filled": -5.06, "lowest_empty": -3.36}, "HSE06-D3(BJ)": {"highest_filled": -5.29, "lowest_empty": -3.19}}, "dipole_e_Å": 0.0}]}, "structures": {"about": "Positions in Å of the reacting groups and the atoms that hold them, with the vacuum along +z. The minima and saddles are r²SCAN+rVV10's. The slab is periodic in its plane, so two bonded atoms may be printed a cell apart.", "the surface before the step": "Ge41 4.23 4.08 13.94; Si42 6.99 6.84 13.84; Ge44 6.83 1.44 13.93; Ge45 9.63 4.24 13.85; Si49 6.06 5.08 15.11; Ge52 7.78 3.32 15.16; H73 5.72 5.49 16.50; H76 8.18 2.98 16.60", "the surface after the step": "Ge41 4.21 4.12 13.98; Si42 6.95 6.87 13.86; Ge44 6.83 1.38 13.92; Ge45 9.69 4.23 13.84; Si49 5.41 5.75 15.27; Ge52 8.51 2.60 15.19; H73 4.38 6.78 15.61; H76 9.52 1.57 15.74; O81 7.92 3.44 16.70; O82 5.99 5.23 16.70; H83 7.80 2.82 17.43; H84 6.72 4.56 16.70"}, "run_times": ["search for the step's paths with the learned potential PET-MAD and D3(BJ), 2 runs (84 atoms): 2,047 to 6,190 s each on 16 vCPUs (AMD EPYC).", "starts for a second search with the learned potential PET-MAD and D3(BJ), 2 runs (84 atoms): 286 to 325 s each on 8 vCPUs (AMD EPYC).", "searches for saddles and their ends with a learned potential, and not DFT, 2 runs (84 atoms): 131 to 170 s each on one shared H100.", "search for the lowest product with the learned potential PET-MAD and D3(BJ) (84 atoms): 334 s on 16 vCPUs (AMD EPYC).", "r²SCAN+rVV10 relaxation, with the learned potential PET-MAD choosing the steps, 10 runs (80 to 84 atoms): 53 to 232 s each on 16 vCPUs (AMD EPYC, Intel Xeon, Intel Xeon 6975P-C).", "r²SCAN+rVV10 single point, with a search for lower electronic states, 13 runs (80 to 84 atoms): 82 to 204 s each on 16 vCPUs (AMD EPYC, AMD EPYC 9755, Intel Xeon).", "r²SCAN+rVV10 relaxation of a molecule in the DFT code, with the learned potential PET-MAD choosing the steps (4 atoms): 34 s on 8 vCPUs (Intel Xeon).", "r²SCAN+rVV10 single point of a molecule in the DFT code, with a search for lower electronic states (4 atoms): 22 s on 8 vCPUs (AMD EPYC).", "rev-vdW-DF2 single point of a molecule in the DFT code, with a search for lower electronic states (4 atoms): 14 s on 8 vCPUs (AMD EPYC).", "RPBE single point of a molecule in the DFT code, with a search for lower electronic states (4 atoms): 11 s on 8 vCPUs (AMD EPYC).", "HSE06-D3(BJ) single point of a molecule in the DFT code, with a search for lower electronic states (4 atoms): 21 s on 8 vCPUs (AMD EPYC).", "ωB97M-V single point of a molecule in the DFT code, with a search for lower electronic states (4 atoms): 61 s on 8 vCPUs (AMD EPYC).", "rev-vdW-DF2 single point, with a search for lower electronic states, 2 runs (80 to 84 atoms): 79 to 89 s each on 16 vCPUs (AMD EPYC).", "RPBE single point, with a search for lower electronic states, 2 runs (80 to 84 atoms): 62 to 66 s each on 16 vCPUs (AMD EPYC).", "HSE06-D3(BJ) single point, with a search for lower electronic states (80 atoms): 17 s on one H200.", "ωB97M-V single point, with a search for lower electronic states (80 atoms): 38 s on one H200.", "HSE06-D3(BJ) single point, with a search for lower electronic states (84 atoms): 20 s on one H100.", "ωB97M-V single point, with a search for lower electronic states (84 atoms): 45 s on one H100.", "r²SCAN+rVV10 force constants by finite differences in the DFT code, 6 runs (80 to 84 atoms): 335 to 1,234 s each on 16 vCPUs (AMD EPYC, AMD EPYC 9755).", "r²SCAN+rVV10 force constants by finite differences in the DFT code (4 atoms): 80 s on 8 vCPUs (AMD EPYC).", "r²SCAN+rVV10 search for saddles and their ends in the DFT code, with the learned potential PET-MAD choosing the steps (84 atoms): 2,010 s on 16 vCPUs (AMD EPYC).", "rev-vdW-DF2 single points on 3 structures in the DFT code, with a search for lower electronic states (84 atoms): 533 s on 16 vCPUs (AMD EPYC 9755).", "RPBE single points on 3 structures in the DFT code, with a search for lower electronic states (84 atoms): 309 s on 16 vCPUs (AMD EPYC 9755).", "HSE06-D3(BJ) single points on 3 structures in the DFT code, with a search for lower electronic states (84 atoms): 55 s on one H100.", "single points of a molecule or a capped cluster in HSE06-D3(BJ), ωB97M-V, r²SCAN+rVV10, in a triple-zeta basis, in the DFT code, 5 runs (4 to 27 atoms): 7 to 64 s each on 8 vCPUs (AMD EPYC, Intel Xeon).", "search for open lines to the bond with the learned potential PET-MAD and D3(BJ) (84 atoms): 503 s on 16 vCPUs (AMD EPYC).", "r²SCAN+rVV10 search for a direct attack in the DFT code, with the learned potential PET-MAD choosing the steps, 2 runs (84 atoms): 793 to 1,616 s each on 16 vCPUs (Intel Xeon).", "search for an intact product with the learned potential PET-MAD and D3(BJ) (84 atoms): 481 s on 16 vCPUs (AMD EPYC)."]}